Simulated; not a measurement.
{"formula": "SrBr2·H2O", "space_group": "Pnma", "property": "relaxed structure and formation energy", "method": {"name": "r²SCAN", "program": "dft", "known_error": "On oxides and halides in our tests, it missed measured formation enthalpies by 0.07 eV per atom and volumes by 1% on average. Its competing phases and elements may have used any of our builds. Put on one zero, their energies agreed within 0.13 meV per atom in nine of ten, but about one magnetic run in fifty ended in another state."}, "notes": ["A learned potential took the relaxation's first steps, and DFT finished it. No distortion of lower symmetry was looked for, except any that an order of spins or orbitals brings, so the crystal may be unstable against one.", "The hull is built from a list of measured and predicted phases of these elements, in the same method. Most of those were relaxed by a learned potential and then loosely by DFT, which in a few left the potential's cell as it was.", "The formation energy leaves out zero-point energy, which matters with so much hydrogen.", "A label such as H1 counts that element's sites, in the structure's order.", "Our list of phases has no other structure of this formula, so none was compared.", "The gap in r²SCAN is typically 20 to 30% too narrow, by our tests."], "structure": {"cell": {"a": 11.464, "b": 4.31, "c": 9.227}, "sites": [["Sr", "4c", 0.19, 0.25, 0.1141], ["O", "4c", 0.1745, 0.25, 0.6127], ["H", "4c", 0.1188, 0.25, 0.6922], ["H", "4c", 0.126, 0.25, 0.5264], ["Br", "4c", 0.3847, 0.25, 0.848], ["Br", "4c", 0.3985, 0.25, 0.3848]], "relaxed_in": "r²SCAN", "before_relaxation": {"source": "a calculated one from the Materials Project", "space_group": "Pnma", "cell": {"a": 11.591, "b": 4.336, "c": 9.352}, "sites": [["Sr", "4c", 0.1887, 0.25, 0.113], ["O", "4c", 0.1735, 0.25, 0.6109], ["H", "4c", 0.1213, 0.25, 0.6939], ["H", "4c", 0.1221, 0.25, 0.5274], ["Br", "4c", 0.3841, 0.25, 0.8462], ["Br", "4c", 0.3994, 0.25, 0.3868]]}}, "values": {"formation_energy_eV_per_atom": -1.769, "energy_above_hull_meV_per_atom": 0, "cohesive_energy_eV_per_atom": 3.76, "band_gap_eV": 5.03, "gap_is_direct": true, "least_direct_gap_eV": 5.03, "density_g_per_cm3": 3.87, "volume_Å3_per_atom": 19.0, "magnetic_order": "none", "dimensions_of_bonding": 3, "is_polar": false, "nearest_neighbours_Å": {"O–H": 0.97, "Sr–O": 2.66, "H–Br": 2.71}, "neighbours": {"Sr": "2 O at 2.66 Å (108° apart) and 7 Br at 3.17 to 3.46 Å", "O": "2 H at 0.97 Å (104° apart) and 2 Sr at 2.66 Å (Sr–O–Sr 108°)", "H1": "1 O at 0.97 Å, facing 1 Br at 2.71 Å (O–H···Br 123°)", "H2": "1 O at 0.97 Å, facing 2 Br at 2.71 Å (O–H···Br 122°)", "Br1": "3 H at 2.71 Å (bonded to other atoms) and 3 Sr (2 at 3.17 and 1 at 3.32 Å)", "Br2": "2 H at 2.80 Å (bonded to other atoms) and 4 Sr (2 at 3.19, 1 at 3.34 and 1 at 3.46 Å)"}, "lowest_mixture_of_other_formulas": [{"formula": "SrBr2·2H2O", "space_group": "C2/c", "share_of_atoms": 0.75, "formation_energy_eV_per_atom": -1.532, "structure_is_by_analogy": true}, {"formula": "SrBr2", "space_group": "Pnma", "share_of_atoms": 0.25, "formation_energy_eV_per_atom": -2.42, "structure_is_from": "the Materials Project"}], "energy_above_that_mixture_meV_per_atom": -15}, "measured": ["Measured: formation enthalpy -246.2 kcal/mol for SrBr2(H2O)1, or -1.779 eV/atom (single crystal, 298 K).", "Measured: formation enthalpy -246.2 kcal/mol for SrBr2(H2O)1 (single crystal, 298 K)."], "notes_on_the_results": {"notes": ["Through its 2 O and 7 Br, Sr shares faces with 2 Sr, edges with 6 Sr, and corners with 2 Sr.", "The formation energy is relative to fcc Sr (ferromagnetic in r²SCAN, unlike the real metal; the moments lower that metal by about 8 meV per Sr atom), O₂ molecules, H₂ molecules and solid Br₂.", "The relaxed crystal is itself among the listed phases, one from the Materials Project, and the Materials Project or the COD lists a sample in its space group.", "No moments survive from a start with parallel spins.", "The band gap is direct, at Γ."]}, "run_times": {"relaxation_and_ground_state": ["r²SCAN single point, 2 runs (24 atoms): 19 s (24 k-points, spin-polarised) and 20 s (80 k-points) on 4 vCPUs (AMD EPYC).", "r²SCAN relaxation (24 atoms, 24 k-points, 4 steps): 7 s on 16 vCPUs (AMD EPYC).", "r²SCAN single point with band energies (24 atoms, 24 k-points, bands at 54 k-points): 7 s on 16 vCPUs (AMD EPYC).", "r²SCAN single point with band energies (24 atoms, 24 k-points, bands at 5 k-points): 14 s on 4 vCPUs (AMD EPYC).", "Together these used 7.3 vCPU-minutes."]}}